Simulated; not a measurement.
{"formula": "Co21Ga2B6", "space_group": "Fm-3m", "property": "surface energy and work function", "of": {"face": "(1 0 0)", "termination": "half a plane of Ga, with B at 0.29 Å beneath it as cut"}, "method": {"name": "r²SCAN on a slab", "program": "dft", "known_error": "In our r²SCAN tests on four faces of Fe and Ni, work functions were 0.25 to 1.0 eV too low, and Fe's mean surface energy matched measurement; other magnets' are untested."}, "notes": ["The slab was started in the crystal's magnetic order, and no other was tried at the face.", "The surface stress is rough: in our test on one face of a metal, it went from 0.8 to 1.9 N/m with the mesh and the thickness.", "The moments are sizes, for each element's outermost atoms, however deep those lie. Each is within a sphere whose radius is about 0.4 of its atom's shortest bond, so a change in that bond at the face changes the value by that alone.", "The cut leaves half of one plane on each side, and a face that ends in a whole plane can have very different values.", "The cut breaks 37.0 Co–Co (2.34 to 2.58 Å), 29.6 Co–Ga (2.37 to 2.85 Å) and 14.8 Co–B (2.09 Å) bonds per nm², for the two new faces together.", "The slab is bare and stoichiometric. A learned potential (PET-OMat) chose its cut and starting positions, from which r²SCAN relaxed it. A reconstruction may have been missed, and no other thickness was tried.", "The remaining notes are on the crystal's structure and ground state.", "r²SCAN puts the magnetic metals Cr, Fe and Co too low in energy beside many of their compounds, so one that has been made can seem unstable, most of all where that element is among its competing phases.", "r²SCAN can give a metal moments that are too large, or that the real one lacks, and can choose the wrong order."], "values": {"surface_energy_J_per_m2": 2.36, "work_function_eV": 4.56, "tensile_surface_stress_averaged_over_directions_N_per_m": 1.3, "outer_atoms_move_out_from_slab_middle_A": {"Ga": -0.19}, "moment_within_spheres_of_topmost_atoms_μB": {"Co": 1.93}, "their_moment_within_spheres_in_the_crystal_μB": {"Co": 1.6}}, "structure": {"cell": {"a": 10.395}, "sites": [["Co", "4a", 0, 0, 0], ["Co", "32f", 0.3818, 0.3818, 0.3818], ["Co", "48h", 0, 0.1703, 0.1703], ["Ga", "8c", 0.25, 0.25, 0.25], ["B", "24e", 0.2779, 0, 0]], "relaxed_in": "r²SCAN", "starting_structure": "a calculated one from the Materials Project", "slab": {"atoms": 58, "thickness_A": 10.4, "surface_cell": {"a": 7.35, "b": 7.35, "gamma": 90.0}}}, "ground_state": {"method": "r²SCAN", "program": "dft", "energy_above_hull_meV_per_atom": 33, "magnetic_order": "ferromagnetic"}, "notes_on_the_results": {"notes": ["Another cut of this face gives 2.38 J/m², as the mean of its two sides."]}, "run_times": {"this_property": ["The learned potential PET-OMat, first guess at the structure, which DFT may not use (29 atoms): 8 s on 4 vCPUs (AMD EPYC).", "The learned potential PET-OMat, screening and relaxations of candidate slabs, 3 runs (at most 96 atoms): from 51 s to 80 s (both of those: 1 face) on 16 vCPUs, summing to 3.2 min.", "r²SCAN relaxation in a fixed cell, 4 runs (spin-polarised, cell with vacuum): from 2.6 min (58 atoms, 25 k-points, 5 steps) to 9.0 min (58 atoms, 25 k-points, 11 steps) on 16 vCPUs, summing to 24 min.", "r²SCAN relaxation in a fixed cell (58 atoms, 25 k-points, spin-polarised, cell with vacuum, 5 steps): 7 s on one H100 GPU.", "r²SCAN single point, 7 runs (spin-polarised): from 2.4 min (29 atoms, 704 k-points) to 7.0 min (87 atoms, 48 k-points, cell with vacuum) on 16 vCPUs (AMD EPYC), summing to 26 min.", "r²SCAN single point (29 atoms, 864 k-points, spin-polarised): 10 s on one H100 GPU.", "Together these used 14 vCPU-hours and 17 s of an H100.", "These runs were for 5 cuts of its faces together."]}}